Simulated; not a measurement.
{"series": "Core levels after adsorption of the methylaluminium chlorides on bare monoclinic HfO₂(-111)", "what_changes": "the number of Cl", "about": "These values are gathered from the members' own records, and the series may have further members that aren't given here. A pair of members is compared in the methods that have both. The methods disagree on it if two put it in opposite orders, each by more than any stated margin, and it's otherwise too close to tell if one is within that margin. Signs are counted likewise. A percentage is null where the mean size is within the margin. Agreement between methods doesn't show that they're right.", "quantities": [{"quantity": "Al 2p3/2 binding energy from the clean face's vacuum level, in eV", "methods_and_checks": ["Plane-wave PAW DFT in VASP 6.6.1, as the difference of total energies with and without a core hole, corrected on a surface for the hole's periodic images. Each functional takes the same structure, which r²SCAN+rVV10 in our DFT code relaxed, mostly from a learned potential's proposal. Each element's binding energies are tied to one measured line, so the functionals' agreement on their size shows little, and it's their changes between members that test them. The runs have a frozen core, and on our test molecules r²SCAN's 2p shifts of Al, Si, P and S were on average 6 to 7% larger than all-electron PySCF's, by up to 0.6 eV, and some metals' were off by as large a share or more. A small shift whose initial- and final-state parts nearly cancel can be off by a larger one. A member with unlike atoms of an element gives the sort that its note names. Unless the quantity names an element, that atom can be of another element from one member to the next, as the one that binds comes first. Outside metals each face has its own zero, its vacuum level, so a change of binding energy between faces includes that of their potentials, and spectra wouldn't show it as it stands. Members can differ in their site and coverage, and their own records have the known errors."], "members": [{"member": "AlMe3", "note": "2p3/2 of Al in AlMe3, bonded to 3 C, and to O of the surface; its sort is unchecked against measurements", "r²SCAN": 77.51, "HSE06": 77.44, "PBEsol": 77.43}, {"member": "AlMe2Cl", "note": "2p3/2 of Al in AlMe2Cl, bonded to 2 C and Cl, and to O of the surface; its sort is unchecked against measurements", "r²SCAN": 78.44, "HSE06": 78.41, "PBEsol": 78.33}, {"member": "AlCl3", "note": "2p3/2 of Al in AlCl3, bonded to 3 Cl, and to O of the surface; its sort is unchecked against measurements", "r²SCAN": 79.94, "HSE06": 79.91, "PBEsol": 79.7}], "agreement": {"margin": 0.1, "all methods": {"on_each_member's_sign": {"agree": 3, "disagree": 0}, "on_each_pair's_order": {"agree": 3, "disagree": 0}}, "HSE06 against r²SCAN": {"on_each_member's_sign": {"agree": 3, "disagree": 0}, "on_each_pair's_order": {"agree": 3, "disagree": 0}, "mean_difference": -0.0433, "mean_absolute_difference_as_percent_of_the_mean_size": 0.1, "mean_absolute_difference_in_changes_between_members_as_percent_of_their_mean_size": 1.6}, "PBEsol against r²SCAN": {"on_each_member's_sign": {"agree": 3, "disagree": 0}, "on_each_pair's_order": {"agree": 3, "disagree": 0}, "mean_difference": -0.143, "mean_absolute_difference_as_percent_of_the_mean_size": 0.2, "mean_absolute_difference_in_changes_between_members_as_percent_of_their_mean_size": 6.6}}}, {"quantity": "shift of the named atom's line from the free molecule's, in eV", "methods_and_checks": ["Plane-wave PAW DFT in VASP 6.6.1, as the difference of total energies with and without a core hole, corrected on a surface for the hole's periodic images. Each functional takes the same structure, which r²SCAN+rVV10 in our DFT code relaxed, mostly from a learned potential's proposal. Each element's binding energies are tied to one measured line, so the functionals' agreement on their size shows little, and it's their changes between members that test them. The runs have a frozen core, and on our test molecules r²SCAN's 2p shifts of Al, Si, P and S were on average 6 to 7% larger than all-electron PySCF's, by up to 0.6 eV, and some metals' were off by as large a share or more. A small shift whose initial- and final-state parts nearly cancel can be off by a larger one. A member with unlike atoms of an element gives the sort that its note names. Unless the quantity names an element, that atom can be of another element from one member to the next, as the one that binds comes first. Outside metals each face has its own zero, its vacuum level, so a change of binding energy between faces includes that of their potentials, and spectra wouldn't show it as it stands. Members can differ in their site and coverage, and their own records have the known errors."], "members": [{"member": "AlMe3", "note": "2p3/2 of Al in AlMe3, bonded to 3 C, and to O of the surface; counted from free AlMe3's Al bonded to 3 C; its sort is unchecked against measurements", "r²SCAN": -1.83, "HSE06": -1.86, "PBEsol": -1.89}, {"member": "AlMe2Cl", "note": "2p3/2 of Al in AlMe2Cl, bonded to 2 C and Cl, and to O of the surface; counted from free AlMe2Cl's Al bonded to 2 C and Cl; its sort is unchecked against measurements", "r²SCAN": -2.01, "HSE06": -2.03, "PBEsol": -2.04}, {"member": "AlCl3", "note": "2p3/2 of Al in AlCl3, bonded to 3 Cl, and to O of the surface; counted from free AlCl3's Al bonded to 3 Cl; its sort is unchecked against measurements", "r²SCAN": -2.7, "HSE06": -2.73, "PBEsol": -2.7}], "agreement": {"margin": 0.1, "all methods": {"on_each_member's_sign": {"agree": 3, "disagree": 0}, "on_each_pair's_order": {"agree": 3, "disagree": 0}}, "HSE06 against r²SCAN": {"on_each_member's_sign": {"agree": 3, "disagree": 0}, "on_each_pair's_order": {"agree": 3, "disagree": 0}, "mean_difference": -0.0267, "mean_absolute_difference_as_percent_of_the_mean_size": 1.2, "mean_absolute_difference_in_changes_between_members_as_percent_of_their_mean_size": 1.1}, "PBEsol against r²SCAN": {"on_each_member's_sign": {"agree": 3, "disagree": 0}, "on_each_pair's_order": {"agree": 3, "disagree": 0}, "mean_difference": -0.03, "mean_absolute_difference_as_percent_of_the_mean_size": 1.4, "mean_absolute_difference_in_changes_between_members_as_percent_of_their_mean_size": 6.9}}}, {"quantity": "C 1s binding energy from the clean face's vacuum level, in eV", "methods_and_checks": ["Plane-wave PAW DFT in VASP 6.6.1, as the difference of total energies with and without a core hole, corrected on a surface for the hole's periodic images. Each functional takes the same structure, which r²SCAN+rVV10 in our DFT code relaxed, mostly from a learned potential's proposal. Each element's binding energies are tied to one measured line, so the functionals' agreement on their size shows little, and it's their changes between members that test them. The runs have a frozen core, and on our test molecules r²SCAN's 2p shifts of Al, Si, P and S were on average 6 to 7% larger than all-electron PySCF's, by up to 0.6 eV, and some metals' were off by as large a share or more. A small shift whose initial- and final-state parts nearly cancel can be off by a larger one. A member with unlike atoms of an element gives the sort that its note names. Unless the quantity names an element, that atom can be of another element from one member to the next, as the one that binds comes first. Outside metals each face has its own zero, its vacuum level, so a change of binding energy between faces includes that of their potentials, and spectra wouldn't show it as it stands. Members can differ in their site and coverage, and their own records have the known errors."], "members": [{"member": "AlMe3", "note": "1s of C in AlMe3, bonded to 3 H and Al, and to Hf of the surface; its sort is unchecked against measurements", "r²SCAN": 288.63, "HSE06": 288.66, "PBEsol": 288.71}, {"member": "AlMe2Cl", "note": "1s of C in AlMe2Cl, bonded to 3 H and Al, and to Hf of the surface; its sort is unchecked against measurements", "r²SCAN": 288.79, "HSE06": 288.84, "PBEsol": 288.86}], "agreement": {"margin": 0.1, "all methods": {"on_each_member's_sign": {"agree": 2, "disagree": 0}, "on_each_pair's_order": {"agree": 1, "disagree": 0}}, "HSE06 against r²SCAN": {"on_each_member's_sign": {"agree": 2, "disagree": 0}, "on_each_pair's_order": {"agree": 1, "disagree": 0}, "mean_difference": 0.04, "mean_absolute_difference_as_percent_of_the_mean_size": 0.0, "mean_absolute_difference_in_changes_between_members_as_percent_of_their_mean_size": 12.5}, "PBEsol against r²SCAN": {"on_each_member's_sign": {"agree": 2, "disagree": 0}, "on_each_pair's_order": {"agree": 1, "disagree": 0}, "mean_difference": 0.075, "mean_absolute_difference_as_percent_of_the_mean_size": 0.0, "mean_absolute_difference_in_changes_between_members_as_percent_of_their_mean_size": 6.2}}}, {"quantity": "shift from the substrate's own line, of a surface atom that the species has changed, in eV", "methods_and_checks": ["Plane-wave PAW DFT in VASP 6.6.1, as the difference of total energies with and without a core hole, corrected on a surface for the hole's periodic images. Each functional takes the same structure, which r²SCAN+rVV10 in our DFT code relaxed, mostly from a learned potential's proposal. Each element's binding energies are tied to one measured line, so the functionals' agreement on their size shows little, and it's their changes between members that test them. The runs have a frozen core, and on our test molecules r²SCAN's 2p shifts of Al, Si, P and S were on average 6 to 7% larger than all-electron PySCF's, by up to 0.6 eV, and some metals' were off by as large a share or more. A small shift whose initial- and final-state parts nearly cancel can be off by a larger one. A member with unlike atoms of an element gives the sort that its note names. Unless the quantity names an element, that atom can be of another element from one member to the next, as the one that binds comes first. Outside metals each face has its own zero, its vacuum level, so a change of binding energy between faces includes that of their potentials, and spectra wouldn't show it as it stands. Members can differ in their site and coverage, and their own records have the known errors."], "members": [{"member": "AlMe3", "note": "4f7/2 of surface Hf bonded to 6 O, and to C of the species; its sort is unchecked against measurements", "r²SCAN": 0.03, "HSE06": 0.04, "PBEsol": 0.01}, {"member": "AlMe2Cl", "note": "4f7/2 of surface Hf bonded to 6 O, and to Cl of the species; its sort is unchecked against measurements", "r²SCAN": 0.13, "HSE06": 0.15, "PBEsol": 0.1}, {"member": "AlCl3", "note": "4f7/2 of surface Hf bonded to 6 O, and to Cl of the species; its sort is unchecked against measurements", "r²SCAN": 0.2, "HSE06": 0.22, "PBEsol": 0.18}], "agreement": {"margin": 0.1, "all methods": {"on_each_member's_sign": {"agree": 1, "disagree": 0, "too_close_to_tell": 2}, "on_each_pair's_order": {"agree": 1, "disagree": 0, "too_close_to_tell": 2}}, "HSE06 against r²SCAN": {"on_each_member's_sign": {"agree": 2, "disagree": 0, "too_close_to_tell": 1}, "on_each_pair's_order": {"agree": 1, "disagree": 0, "too_close_to_tell": 2}, "mean_difference": 0.0167, "mean_absolute_difference_as_percent_of_the_mean_size": 13.9, "mean_absolute_difference_in_changes_between_members_as_percent_of_their_mean_size": 5.9}, "PBEsol against r²SCAN": {"on_each_member's_sign": {"agree": 1, "disagree": 0, "too_close_to_tell": 2}, "on_each_pair's_order": {"agree": 1, "disagree": 0, "too_close_to_tell": 2}, "mean_difference": -0.0233, "mean_absolute_difference_as_percent_of_the_mean_size": 19.4, "mean_absolute_difference_in_changes_between_members_as_percent_of_their_mean_size": 5.9}}}, {"quantity": "Cl 2p3/2 binding energy from the clean face's vacuum level, in eV", "methods_and_checks": ["Plane-wave PAW DFT in VASP 6.6.1, as the difference of total energies with and without a core hole, corrected on a surface for the hole's periodic images. Each functional takes the same structure, which r²SCAN+rVV10 in our DFT code relaxed, mostly from a learned potential's proposal. Each element's binding energies are tied to one measured line, so the functionals' agreement on their size shows little, and it's their changes between members that test them. The runs have a frozen core, and on our test molecules r²SCAN's 2p shifts of Al, Si, P and S were on average 6 to 7% larger than all-electron PySCF's, by up to 0.6 eV, and some metals' were off by as large a share or more. A small shift whose initial- and final-state parts nearly cancel can be off by a larger one. A member with unlike atoms of an element gives the sort that its note names. Unless the quantity names an element, that atom can be of another element from one member to the next, as the one that binds comes first. Outside metals each face has its own zero, its vacuum level, so a change of binding energy between faces includes that of their potentials, and spectra wouldn't show it as it stands. Members can differ in their site and coverage, and their own records have the known errors."], "members": [{"member": "AlMe2Cl", "note": "2p3/2 of Cl in AlMe2Cl, bonded to Al, and to Hf of the surface; its sort is unchecked against measurements", "r²SCAN": 204.31, "HSE06": 204.29, "PBEsol": 204.3}, {"member": "AlCl3", "note": "2p3/2 of Cl in AlCl3, bonded to Al, and to Hf of the surface; its sort is unchecked against measurements", "r²SCAN": 204.55, "HSE06": 204.55, "PBEsol": 204.55}], "agreement": {"margin": 0.1, "all methods": {"on_each_member's_sign": {"agree": 2, "disagree": 0}, "on_each_pair's_order": {"agree": 1, "disagree": 0}}, "HSE06 against r²SCAN": {"on_each_member's_sign": {"agree": 2, "disagree": 0}, "on_each_pair's_order": {"agree": 1, "disagree": 0}, "mean_difference": -0.01, "mean_absolute_difference_as_percent_of_the_mean_size": 0.0, "mean_absolute_difference_in_changes_between_members_as_percent_of_their_mean_size": 8.3}, "PBEsol against r²SCAN": {"on_each_member's_sign": {"agree": 2, "disagree": 0}, "on_each_pair's_order": {"agree": 1, "disagree": 0}, "mean_difference": -0.005, "mean_absolute_difference_as_percent_of_the_mean_size": 0.0, "mean_absolute_difference_in_changes_between_members_as_percent_of_their_mean_size": 4.2}}}]}